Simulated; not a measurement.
{"formula": "Zr3Ir2Zn3", "space_group": "P-62m", "property": "optical response and colour of a metal", "method": {"name": "r²SCAN", "program": "dft", "known_error": "In our tests on 21 metals, its reflectance near 633 nm missed the measured one by 4 percentage points in the median, but by 19 to 28 in copper, TiN and AuAl₂, and in an earlier test by 38 in VN."}, "notes": ["The spectrum is that of independent particles, without local fields or spin–orbit coupling. The free electrons' damping isn't calculated, but taken as 0.1 eV. The transitions between bands are smeared by 0.1 eV, and their lifetimes, which would smooth peaks and dips, are left out.", "A reflectance is a flat surface's at normal incidence, and the colour is that of its mirror reflection in daylight. They and ε are means over polarisations. The film is free-standing and has that mean ε, and the sunlight is AM1.5G. The sphere is far smaller than the wavelength, and a value for a range is a mean over photon energy. The dip is the lowest clear local minimum from 390 to 750 nm, and its place is only rough.", "The lowest plasmon is taken as the first energy at which ε₁ rises through zero with an ε₂ under 2, or under 5 if that zero is sharp. The strongest peak of energy loss can lie far higher. Over 8 eV ε₁ often grazes zero, so the plasmon can be many eV wide, and another zero could have counted. Its energy hasn't been tested against measurement."], "structure": {"cell": {"a": 7.052, "c": 3.378}, "sites": [["Zr", "3f", 0.4154, 0, 0], ["Ir", "2d", "1/3", "2/3", 0.5], ["Zn", "3g", 0.7758, 0, 0.5]], "relaxed_in": "r²SCAN", "starting_structure": "a guess, made by putting other elements into a known structure and scaling its cell"}, "values": {"unscreened_plasma_energy_of_free_electrons_eV": 3.97, "least_unscreened_plasma_energy_over_polarisations_eV": 3.06, "polarisation_of_plasmon_and_onset": "along c", "lowest_plasmon_eV": 14.76, "interband_onset_eV": null, "reflectance_percent": {"450 nm": 57, "550 nm": 52, "633 nm": 57, "650 nm": 57}, "permittivity_at_633_nm": {"ε1": -2.8, "ε2": 19}, "dip_in_reflectance": {"wavelength_nm": 560, "reflectance_percent": 52}, "interband_ε2": {"0.5 eV": 91, "0.75 eV": 81, "1 eV": 56, "1.25 eV": 34, "1.5 eV": 25, "2 eV": 19, "3 eV": 14, "5 eV": 8.0}, "plasmonic_quality_−ε1/ε2_at_633_nm": 0.15, "colour_CIELAB": {"L*": 78, "a*": 2, "b*": -2, "C*": 3}, "sunlight_absorbed_by_an_opaque_piece_percent": 37, "daylight_through_a_10_nm_film_percent": 23, "width_of_hyperbolic_range_eV": 0.0, "absorption_of_a_small_sphere_in_water_um2_per_um3": {"400 to 700 nm": 15, "700 to 1350 nm": 4.5}, "mean_interband_ε2_from_800_to_2500_nm": 56}, "ground_state": {"method": "r²SCAN", "program": "dft", "energy_above_hull_meV_per_atom": 113, "magnetic_order": "none"}, "notes_on_the_results": {"notes": ["The free electrons' plasma energy is 3.97 eV (3.1 across c and 5.3 along c). The plasmon is given for light polarised along c, where the crystal conducts best. That polarisation's ε₁ first rises through zero at 3.63 eV, but with an ε₂ of 11 that is too damped to count as a plasmon. The lowest zero that is sharp, or has little loss, is the plasmon at 14.76 eV.", "For light polarised along c, the ε₂ of the transitions between bands is already over 1 at 0.3 eV, the lowest energy that is looked at, so no onset is given. A clear window, in which it stays under 1 just above the plasmon, is looked for only where the plasmon lies under 5 eV.", "At 633 nm, depending on the polarisation, it reflects 54% across c and 63% along c, a contrast of 9 points.", "The absorption of a small sphere of it in water has no strong, clear peak between 0.5 and 5 eV, but rises to 66 μm² per μm³ by 5 eV. The sphere's plasmon needs ε₁ near −3.5 and a small ε₂.", "From 2.09 eV to 2.50 eV, ε₁ is negative for one polarisation and positive for another, and that is the widest of several such stretches. But to count as hyperbolic it has to be larger in size than ε₂ in both, and no such range is 0.05 eV wide. Within that stretch it comes nearest at 2.34 eV, where ε is 2.0 + 21i across c and −1.9 + 19i along c."]}, "run_times": {"this_property": ["r²SCAN single point with independent-particle optics (8 atoms, 468 k-points, 123 bands, k·p interpolation between the k-points): 1.9 min on 4 vCPUs (Intel Xeon)."]}}